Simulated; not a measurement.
{"material": "amorphous Si₇₉Al₁₁Zn₁₀ oxide", "nominal_atomic_percent": {"Al": 3.87, "O": 64.85, "Si": 27.77, "Zn": 3.51}, "how_its_cells_were_made": "The learned potential PET-MAD-S 1.6 cooled 6 melts of about 101 atoms (starting temperature 3900 to 4500 K) at 85 to 99 K/ps, with its pressure corrected to DFT's, to 45% of their starting temperature, and then to 300 K in a few ps. VASP, in r²SCAN+rVV10 without spin, then relaxed each glass's atoms and volume at 0 K. Springs kept the hot anions from pairing. So fast a quench leaves more disorder than a real glass has, and the composition may really crystallise or unmix.", "cell": "Number 4 of 6. One cell's values scatter about the glass's.", "atoms_in_the_cell": {"Al": 4, "O": 65, "Si": 28, "Zn": 3}, "structure": {"method": "A learned potential's quench, last relaxed in r²SCAN+rVV10 by our DFT code.", "cubic_cell_side_angstrom": 11.551, "positions_angstrom": {"Al": [[0.18, 8.41, 1.13], [7.41, 3.14, 1.59], [3.5, 11.15, 6.7], [3.34, 6.45, 0.87]], "O": [[9.68, 3.31, 8.4], [5.04, 9.3, 3.69], [4.38, 4.73, 3.49], [4.62, 9.88, 1.25], [1.8, 7.1, 4.72], [3.1, 10.12, 10.13], [8.1, 9.3, 2.84], [6.31, 7.82, 1.79], [10.49, 9.89, 7.35], [0.87, 1.81, 7.13], [0.88, 2.04, 4.55], [0.16, 8.12, 2.86], [8.15, 8.84, 0.25], [0.54, 4.26, 11.18], [9.66, 5.35, 4.05], [9.46, 9.89, 9.74], [6.23, 0.17, 0.4], [2.33, 0.85, 2.75], [8.05, 11.0, 7.75], [3.8, 7.51, 2.29], [2.64, 0.17, 5.33], [9.47, 9.72, 4.97], [7.71, 1.3, 2.27], [1.18, 1.81, 0.52], [6.62, 2.11, 4.49], [6.98, 8.81, 5.28], [1.89, 6.56, 7.29], [1.34, 8.64, 9.63], [11.54, 6.95, 0.17], [1.47, 2.3, 9.6], [3.03, 4.97, 5.55], [8.88, 6.93, 2.0], [10.19, 0.65, 8.55], [10.25, 2.76, 5.9], [6.33, 1.44, 7.06], [5.26, 3.69, 5.94], [3.45, 2.49, 4.5], [10.83, 7.29, 5.3], [7.81, 2.37, 0.1], [4.48, 7.71, 5.63], [7.95, 1.59, 9.23], [9.66, 5.26, 6.65], [8.83, 11.42, 0.18], [7.8, 3.49, 6.46], [3.17, 3.1, 1.67], [3.71, 0.73, 0.56], [10.88, 0.25, 5.61], [10.84, 5.04, 1.78], [5.74, 3.1, 1.93], [2.64, 9.74, 7.49], [5.3, 0.41, 2.83], [8.28, 4.43, 2.13], [1.02, 11.31, 8.9], [0.41, 4.99, 5.51], [1.88, 5.7, 1.4], [10.51, 2.21, 10.57], [3.41, 7.48, 11.02], [4.92, 10.29, 6.19], [10.62, 9.61, 0.63], [5.84, 11.5, 9.15], [3.19, 0.78, 8.09], [0.52, 9.47, 5.19], [7.38, 11.23, 4.38], [4.56, 5.23, 0.89], [1.75, 9.1, 0.74]], "Si": [[9.54, 1.96, 9.28], [4.94, 11.46, 1.33], [9.34, 3.69, 6.88], [1.71, 5.85, 5.89], [9.53, 10.72, 8.37], [10.75, 10.22, 5.79], [7.01, 0.6, 8.31], [11.47, 1.73, 5.82], [4.98, 8.63, 2.22], [2.55, 1.65, 1.37], [7.9, 8.17, 1.7], [1.9, 9.97, 8.93], [2.32, 1.34, 4.3], [0.42, 8.04, 4.4], [5.37, 9.06, 5.27], [4.47, 4.04, 1.92], [4.05, 3.9, 4.89], [6.72, 0.85, 3.52], [9.31, 9.9, 11.36], [0.43, 5.51, 0.72], [1.61, 1.21, 8.42], [7.99, 9.73, 4.38], [6.52, 2.66, 6.02], [0.49, 2.69, 10.87], [9.44, 5.46, 2.45], [10.49, 5.72, 5.36], [2.42, 8.72, 10.92], [7.69, 0.86, 0.59]], "Zn": [[3.08, 7.94, 6.96], [4.22, 0.14, 9.92], [3.71, 6.73, 4.05]]}}, "density": {"method": "The volume that VASP's r²SCAN+rVV10 gave after the learned potential's quench.", "known_error": "It was 4% from the measured density (root mean square) in 45 oxide glasses and dense films.", "caution": "Some of these results are doubtful; see the notes after them.", "g_per_cm3": 2.3, "notes_on_the_results": {"caution": ["In this cell, 10% of the volume lies over 2.2 Å from any atom, where another cell of this glass has 3%. Such holes can put the density, the conductivity and the dielectric constants far under a dense film's."]}}, "thermal_conductivity": {"method": "Calculated by the harmonic theory of Allen and Feldman, in r²SCAN+rVV10 without spin, by our plane-wave PAW DFT code. That relaxed the cell's atoms again at its volume, to 0.003 eV/Å, and found its force constants by perturbation theory, at 500 eV and Γ. They were interpolated to 4×4×4 wavevectors, with the long-ranged forces of the Born charges. A mode's diffusivity sums its couplings to the others by the heat flux, and we gave that sum's delta function a Gaussian's standard deviation of 1.5 meV, which is four spacings of the lower half of the modes. The modes have Bose–Einstein statistics, and the structure is frozen at every temperature. Anharmonicity, the long free paths of sound waves, any electrons' heat and a film's interfaces are left out.", "known_error": "It usually reads low, and it failed its check on films. For about 55 bulk oxide glasses at room temperature, it gave a median 0.8 of the measured value, and 0.65 to 1.1 for eight in ten. About a quarter of those were measured as diffusivities, which we multiplied by our own heat capacities. For 19 oxide and nitride films the median was 0.8 too, but that range was 0.5 to 1.6, and it predicted the changes between one laboratory's films no better than assuming none. In–Zn and In–Ga–Zn oxides read 0.45 to 0.75, and no oxide of Hf or Zr could be checked. Other temperatures are nearly unchecked, and the cold values can be much lower still, as Si₃N₄'s was at 100 K.", "at_300_k_w_per_m_k": 0.805, "along_x_y_and_z_at_300_k_w_per_m_k": [0.805, 0.844, 0.766], "by_temperature_w_per_m_k": {"100 K": 0.413, "150 K": 0.565, "200 K": 0.671, "250 K": 0.747, "300 K": 0.805, "400 K": 0.886, "500 K": 0.937, "600 K": 0.971}}, "dielectric_response": {"method": "Perturbation theory in r²SCAN+rVV10 by our DFT code, on a shifted 2×2×2 mesh, with the ions' part from the harmonic modes at Γ. One soft mode can dominate that part in a cell.", "known_error": "These weren't themselves checked against measurements. In 356 oxide cells both constants were a median 2% above those of a method in VASP, whose static constant erred by about 25% against measured oxides. That one was 1.6 to 1.8 times too high for five of nine films with much La or Zr, and only 0.4 to 0.6 of the four highest measured constants, those of Nb₂O₅, SrTa₂O₆, LaLuO₃ and a bismuth borate.", "electronic_dielectric_constant": 2.16, "static_dielectric_constant": 4.56, "mean_born_charges_e": {"Al": 2.59, "O": -1.61, "Si": 3.15, "Zn": 1.97}}, "run_times": ["r²SCAN+rVV10 relaxation, perturbation theory with a field and Allen–Feldman sums in our DFT code (100 atoms): 697 s on 16 vCPUs (AMD EPYC)."]}